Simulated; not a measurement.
{"formula": "Ca3Pt7Al2", "space_group": "R-3m", "property": "electric field gradients and quadrupole couplings", "method": {"name": "r²SCAN", "program": "dft", "known_error": "These runs use's own PAW data, which differ from the ground state's."}, "notes": ["The gradients are for atoms at rest. Vzz is the tensor's principal value of largest size. A coupling is the size of eQVzz/h, for the isotope's tabulated quadrupole moment Q (Stone, IAEA, INDC(NDS)-0833, 2021). A site's number counts its element's sites in the structure's order.", "Spin–orbit coupling is left out, which can move the gradients at and beside Pt. In our tests it moved some heavy elements' by next to nothing, and Bi's in Bi₂Se₃ by over half."], "caution": "Some of these results are doubtful; see the notes after them.", "values": {"sites": {"Ca1": {"Vzz_1e21_V_per_m2": 1.57, "asymmetry": 0.0, "isotope": "43Ca", "quadrupole_coupling_size_MHz": 1.55, "highest_NQR_line_MHz": 0.332}, "Ca2": {"Vzz_1e21_V_per_m2": 0.42, "asymmetry": 0.0, "isotope": "43Ca", "quadrupole_coupling_size_MHz": 0.415, "highest_NQR_line_MHz": 0.089}, "Pt1": {"Vzz_1e21_V_per_m2": -18.4, "asymmetry": 0.0, "Vzz_axis": "along c"}, "Pt2": {"Vzz_1e21_V_per_m2": -26.9, "asymmetry": 0.5, "Vzz_axis": "at 60° to its shortest bond (to Al)"}, "Al": {"Vzz_1e21_V_per_m2": -3.3, "asymmetry": 0.0, "isotope": "27Al", "quadrupole_coupling_size_MHz": 11.7, "highest_NQR_line_MHz": 3.51}}}, "structure": {"cell": {"a": 5.528, "c": 24.8}, "sites": [["Ca", "3a", 0, 0, 0], ["Ca", "6c", 0, 0, 0.1401], ["Pt", "3b", 0, 0, 0.5], ["Pt", "18h", 0.166, 0.834, 0.2558], ["Al", "6c", 0, 0, 0.3338]], "relaxed_in": "r²SCAN", "starting_structure": "a guess, made by putting other elements into another crystal's structure, and relaxing or resizing it with learned potentials"}, "ground_state": {"method": "r²SCAN", "program": "dft", "energy_above_hull_meV_per_atom": 5, "magnetic_order": "none"}, "notes_on_the_results": {"notes": ["By Löwdin's projections in the DFT code, Pt1's d orbitals hold 9.07 electrons, and dxy + dx²−y² − (dxz + dyz)/2 − dz² is +0.16, with z along the axis of Vzz; Pt2's d orbitals hold 9.06 electrons, and dxy + dx²−y² − (dxz + dyz)/2 − dz² is +0.12, with z along the axis of Vzz. These counts move charge from anions to cations, so they compare only between sites with like neighbours, and to about 0.03 electron. A positive imbalance makes Vzz more positive, but uneven p orbitals, which aren't counted, often outweigh it.", "The gradient at Pt1 and Pt2 is what is left of large parts that cancel.", "At Ca1, Ca2 and Al, a coarser mesh of k-points may change the gradient by up to a quarter, or by 0.04 × 10²¹ V/m² where it is small.", "We haven't compared a gradient at Pt1 and Pt2 with measurement, so the known error doesn't cover it."]}, "run_times": {"this_property": ["r²SCAN single point with electric field gradients (12 atoms, 864 k-points): 75 s on 4 vCPUs (Intel Xeon).", "r²SCAN single point with electric field gradients on a coarser k-mesh as a check (12 atoms, 500 k-points): 58 s on 4 vCPUs (Intel Xeon).", "r²SCAN single point (12 atoms, 500 k-points): 33 s on 4 vCPUs (AMD EPYC).", "Together these used 11 vCPU-minutes."]}}